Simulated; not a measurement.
{"formula": "FeRu4Ga3", "space_group": "P4/mmm", "property": "magnetic ground state among collinear orders", "method": {"name": "r²SCAN", "program": "dft", "known_error": "On metals of V to Ni other than oxides and halides in our tests, it told rightly whether a magnet has a net moment or is an antiferromagnet in 82 of 96, made strong magnets' net moments 14% too large on average, and gave moments to 13 of 22 that have no magnetic order. Its competing phases and elements may have used any of our builds. Put on one zero, their energies agreed within 0.13 meV per atom in nine of ten, but about one magnetic run in fifty ended in another state."}, "notes": ["The moments are spins alone, and a site's is that within a sphere whose radius is about 0.4 of its atom's shortest bond.", "A label such as Ru1 counts that element's sites, in the structure's order.", "r²SCAN puts the magnetic metals Cr, Fe and Co too low in energy beside many of their compounds, so one that has been made can seem unstable, most of all where that element is among its competing phases.", "Plain r²SCAN's moments in the antiferromagnetic metals that we tested were about right where the measured ones are large, but 1 to 2 μB too high where those are about 2 μB or less. Plain r²SCAN also gives moments, small or large, to many metals that have no magnetic order."], "caution": "Some of these results are doubtful; see the notes after them.", "structure": {"cell": {"a": 2.988, "c": 11.952}, "sites": [["Fe", "1a", 0, 0, 0], ["Ru", "2h", 0.5, 0.5, 0.122], ["Ru", "2h", 0.5, 0.5, 0.3739], ["Ga", "1b", 0, 0, 0.5], ["Ga", "2g", 0, 0, 0.2495]], "relaxed_in": "r²SCAN", "starting_structure": "a calculated one from the Alexandria database"}, "values": {"magnetic_order": "antiferromagnetic", "kind_of_order_is_decided_in_this_method": true, "net_moment_μB_per_formula_unit": 0.0, "site_moments_μB": {"Fe": [3.11, -3.11], "Ru1": [0.24, -0.24]}, "list_of_orders": [{"order": "the ground state's order (spins opposed in half of the Fe–Fe pairs at 3.00 Å, half at 4.24 Å and none at 11.91 Å)", "energy_meV_per_magnetic_atom": -46}, {"order": "parallel spins", "energy_meV_per_magnetic_atom": 0}, {"order": "spins opposed in none of the Fe–Fe pairs at 3.00 Å, none at 4.24 Å and all at 11.91 Å", "energy_meV_per_magnetic_atom": 21}, {"order": "spins opposed in all of the Fe–Fe pairs at 3.00 Å, none at 4.24 Å and all at 11.91 Å", "energy_meV_per_magnetic_atom": 61}]}, "ground_state": {"method": "r²SCAN", "program": "dft", "energy_above_hull_meV_per_atom": 27}, "notes_on_the_results": {"notes": ["By their coarse meshes of k-points, the list's energies can be several meV off.", "The crystal lies 27 meV per atom above another structure of this formula, one built by analogy with a form of MnRu₄Ga₃, in space group I4/mmm.", "Spins are opposed in half of the Fe–Fe pairs at 2.99 Å and in half at 4.23 Å. The spins form (110) layers 2.1 Å apart, two up and two down.", "This is the lowest state found from nine collinear starts. The list's distances and energies, per Fe, are from rougher runs with fewer k-points, on the structure relaxed from parallel spins. With the two compared states relaxed and with the full k-points, this state lies 56 meV per Fe below parallel spins. The list leaves out further states, from +69 up."]}}